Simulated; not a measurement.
{"formula": "Ti5Ru6In", "space_group": "Immm", "property": "Mössbauer parameters", "of": {"nucleus": "99Ru"}, "method": {"name": "r²SCAN", "program": "dft", "known_error": "In our tests its isomer shifts missed 11 measured ones by 0.06 mm/s on average, of a range of 1.9."}, "notes": ["The parameters are for atoms at rest. Velocities are for the γ ray of 89.4 keV. The coupling is eQVzz, for the excited level's tabulated quadrupole moment Q of +231 mb (Stone, IAEA, INDC(NDS)-0833, 2021). A site's number counts its element's sites in the structure's order.", "The isomer shift is against Ru metal, from the density at the nucleus by a straight line that is fitted to the measured shifts of 11 sites. Four of those are complex ions, which we calculated in salts of our own choice. We haven't compared this nucleus's calculated couplings with measured ones.", "Spin–orbit coupling is left out, which can move the gradients at and beside In. In our tests it moved some heavy elements' by next to nothing, and Bi's in Bi₂Se₃ by over half.", "Where the asymmetry is near 1, the signs and Vzz's axis say little."], "values": {"sites": {"Ru1": {"isomer_shift_mm_per_s": -0.17, "quadrupole_coupling_mm_per_s": 0.27, "Vzz_1e21_V_per_m2": 3.44, "asymmetry": 0.08, "Vzz_axis": "along c"}, "Ru2": {"isomer_shift_mm_per_s": -0.09, "quadrupole_coupling_mm_per_s": -0.12, "Vzz_1e21_V_per_m2": -1.54, "asymmetry": 0.84, "Vzz_axis": "along its bonds to In and Ti"}}, "mean_isomer_shift_mm_per_s": -0.12}, "structure": {"cell": {"a": 4.367, "b": 6.202, "c": 13.057}, "sites": [["Ti", "2a", 0, 0, 0], ["Ti", "4i", 0, 0, 0.337], ["Ti", "4j", 0.5, 0, 0.168], ["Ru", "4h", 0, 0.2636, 0.5], ["Ru", "8l", 0, 0.2434, 0.1713], ["In", "2d", 0.5, 0, 0.5]], "relaxed_in": "r²SCAN", "starting_structure": "a guess, made by putting other elements into another crystal's structure, and relaxing or resizing it with learned potentials"}, "ground_state": {"method": "r²SCAN", "program": "dft", "energy_above_hull_meV_per_atom": 3, "magnetic_order": "none"}, "notes_on_the_results": {"notes": ["At Ru2, a coarser mesh of k-points changes the quadrupole coupling by 0.01 mm/s.", "By Löwdin's projections, Ru1's d orbitals hold 7.50 electrons, and dxy + dx²−y² − (dxz + dyz)/2 − dz² is +0.05, with z along the axis of Vzz; Ru2's d orbitals hold 7.44 electrons, and dxy + dx²−y² − (dxz + dyz)/2 − dz² is −0.04, with z along the axis of Vzz. These counts move charge from anions to cations, so they compare only between sites with like neighbours, and to about 0.03 electron. A positive imbalance makes Vzz more positive, but uneven p orbitals, which aren't counted, often outweigh it."]}, "run_times": {"this_property": ["r²SCAN single point with electric field gradients (12 atoms, 1,080 k-points): 19 s on 16 vCPUs (AMD EPYC).", "r²SCAN single point with electric field gradients (12 atoms, 480 k-points): 37 s on 4 vCPUs (AMD EPYC).", "r²SCAN single point (12 atoms, 480 k-points): 32 s on 4 vCPUs (AMD EPYC).", "Together these used 9.7 vCPU-minutes."]}}